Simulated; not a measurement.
{"formula": "SrGeO3", "space_group": "Pm-3m", "property": "dielectric response", "method": {"name": "r²SCAN perturbation theory, at 0 K", "program": "dft", "known_error": "In our tests against measurements, in r²SCAN, electronic permittivities of main-group and closed-shell compounds were typically 4% too high (65 crystals), and static ones from 20 to 40 were 16% off (20, mostly measured at room temperature)."}, "notes": ["In our tests on crystals that have gaps under 1.5 eV and no Pb or Bi, the electronic permittivity was up to 40% off.", "The indices and the reflectance, at normal incidence, hold well below the gap and above the vibrations, and the polarisability is by Clausius and Mossotti's relation.", "Tensors have x along a and y in the plane of a and b, and a Born tensor is that of the atom at its site's listed position, with a row for each direction of the field.", "The listed frequencies are harmonic, at Γ and transverse, with each degenerate set given once. Stability away from Γ wasn't calculated.", "The remaining notes are on the crystal's structure and ground state.", "The measured crystal that matches it was made under high pressure, and may be only metastable at normal pressure.", "A real form can lie above another if it is made at high pressure or temperature. DFT can also misrank two forms, as r²SCAN puts rutile above anatase, and hcp Co above bcc."], "caution": "The crystal's structure or ground state is in some doubt; see the notes after the results.", "values": {"static_permittivity": 20.4, "electronic_permittivity": 4.28, "ionic_permittivity": 16.1, "refractive_index": 2.07, "principal_refractive_indices": [2.069, 2.069, 2.069], "birefringence": 0.0, "reflectance_below_the_gap": 0.121, "electronic_polarisability_Å3_per_formula_unit": 6.86, "static_permittivity_tensor": [[20.4, 0, 0], [0, 20.4, 0], [0, 0, 20.4]], "electronic_permittivity_tensor": [[4.28, 0, 0], [0, 4.28, 0], [0, 0, 4.28]], "born_charges_e": [{"site": "Sr", "mean": 2.56}, {"site": "Ge", "mean": 4.54}, {"site": "O", "mean": -2.37, "tensor": [[-3.59, 0, 0], [0, -1.75, 0], [0, 0, -1.75]]}], "infrared_active_frequencies_cm-1": [181, 272, 615], "permittivity_that_each_adds": [3.11, 11.9, 1.05], "other_optical_frequencies_cm-1": [294], "highest_polar_longitudinal_frequency_cm-1": 745}, "measured": ["Measured: static permittivity 100 (perovskite, approximate, powdered compact, capacitance at 100 kHz, decompressed high-pressure phase, far-IR reflectivity and capacitance)."], "structure": {"cell": {"a": 3.803}, "sites": [["Sr", "1a", 0, 0, 0], ["Ge", "1b", 0.5, 0.5, 0.5], ["O", "3c", 0, 0.5, 0.5]], "relaxed_in": "r²SCAN", "starting_structure": "a measured one from the Crystallography Open Database"}, "ground_state": {"method": "r²SCAN", "program": "dft", "energy_above_hull_meV_per_atom": 84, "magnetic_order": "none"}, "notes_on_the_results": {"notes": ["Of the 16.1 that the ions add to the mean permittivity, 11.9 comes from the vibration at 272 cm⁻¹ (kinetic energy 64% O and 36% Ge) and 3.11 from that at 181 cm⁻¹ (58% Sr, 27% Ge and 16% O). The polar vibrations' mean frequency, weighted by what each adds and taken over inverse squares, is 250 cm⁻¹.", "The lowest optical vibration's kinetic energy is 58% Sr, 27% Ge and 16% O, and the highest one's 97% O.", "The structure's symmetry forbids piezoelectricity.", "The remaining notes are on the crystal's structure and ground state.", "The crystal lies 84 meV per atom above another structure of this formula, a measured one (COD 1530475) in space group P-1.", "At its size, the gap in r²SCAN is typically 20 to 40% too narrow, by our tests, and can be under half the real one."]}, "run_times": {"this_property": ["r²SCAN DFPT Γ-point phonons, permittivity and Born charges with their ground state (5 atoms, 256 k-points, 256-point k-mesh for the field's response in a reduced basis): 49 s on 4 vCPUs (AMD EPYC)."]}}